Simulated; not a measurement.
{"formula": "SrAl2O4", "space_group": "Ama2", "property": "Seebeck coefficient against doping and temperature", "of": {"carriers": "holes"}, "method": {"name": "Boltzmann equation at a constant relaxation time, on r²SCAN's bands with spin–orbit coupling", "program": "The DFT code and BoltzTraP2 26.3.1", "known_error": "In our only tests with gaps over 1 eV in r²SCAN, on three oxides and TiCoSb, whose gaps reach 2.2 eV, it fell short of all 14 measured coefficients, typically by a third. Our checks add no k-points between the lines that a note describes, so a value can occasionally be off by several times what they show, above all where many bands cross near an edge, as in a supercell."}, "notes": ["Each mass is that of one parabolic band with as many holes and the same conductivity or Seebeck coefficient.", "The values without an axis are for grains of all orientations side by side.", "While one sign of carrier conducts, the coefficient depends on how the relaxation time changes with energy, and not on its length. The second set of values has scattering in proportion to the density of states, which in doped crystals missed measurements by more, nearly always falling short, and sometimes had the wrong sign.", "Doping only moves the Fermi level in the static crystal's bands, which is crude at 10²¹ per cm³. Phonon drag and polarons are left out, and whether the crystal can be so doped or so heated isn't calculated.", "The remaining notes are on the crystal's structure and ground state.", "The gap in r²SCAN is typically 20 to 30% too narrow, by our tests."], "caution": "Some of these results are doubtful; see the notes after them.", "values": {"net_doping_per_cm3": [1e+18, 1e+19, 1e+20, 1e+21], "seebeck_coefficient_microvolt_per_K": {"300 K": [705, 508, 314, 142], "600 K": [791, 592, 394, 201], "900 K": [829, 630, 432, 235]}, "seebeck_coefficient_with_scattering_by_density_of_states_microvolt_per_K": {"300 K": [614, 416, 224, 80], "600 K": [730, 532, 335, 154], "900 K": [786, 588, 390, 199]}, "seebeck_coefficient_by_axis_microvolt_per_K": {"a": {"300 K": [724, 526, 332, 156], "600 K": [803, 604, 406, 211], "900 K": [837, 639, 440, 242]}, "b": {"300 K": [677, 479, 286, 121], "600 K": [771, 572, 375, 184], "900 K": [809, 610, 412, 215]}, "c": {"300 K": [754, 556, 357, 153], "600 K": [803, 604, 406, 207], "900 K": [848, 649, 451, 255]}}, "conductivity_over_relaxation_time_1e18_per_ohm_m_s": {"300 K": [0.009, 0.089, 0.87, 7.3], "600 K": [0.0062, 0.062, 0.61, 5.6], "900 K": [0.0047, 0.047, 0.47, 4.4]}, "conductivity_over_relaxation_time_by_axis_1e18_per_ohm_m_s": {"a": {"300 K": [0.012, 0.12, 1.1, 11], "600 K": [0.0092, 0.091, 0.91, 8.6], "900 K": [0.0074, 0.074, 0.73, 7.0]}, "b": {"300 K": [0.012, 0.12, 1.2, 8.4], "600 K": [0.0071, 0.071, 0.69, 6.0], "900 K": [0.005, 0.049, 0.49, 4.5]}, "c": {"300 K": [0.0028, 0.028, 0.28, 3.0], "600 K": [0.0023, 0.023, 0.23, 2.2], "900 K": [0.0019, 0.019, 0.19, 1.8]}}, "fermi_level_below_the_valence_band_top_eV": {"300 K": [-0.14, -0.08, -0.02, 0.05], "600 K": [-0.36, -0.24, -0.12, 0.01], "900 K": [-0.59, -0.42, -0.24, -0.05]}, "conductivity_mass_in_electron_masses": {"300 K": [3.1, 3.2, 3.2, 3.9], "600 K": [4.6, 4.6, 4.6, 5.0], "900 K": [5.9, 5.9, 6.0, 6.4]}, "seebeck_mass_in_electron_masses": {"300 K": [5.2, 5.2, 5.3, 5.7], "600 K": [5.0, 5.0, 5.0, 4.8], "900 K": [4.5, 4.5, 4.5, 4.3]}, "highest_power_factor_over_relaxation_time_1e10_W_per_m_K2_s": {"300 K": 15, "600 K": 23, "900 K": 24}, "doping_at_that_power_factor_per_cm3": {"300 K": 8e+20, "600 K": 1e+21, "900 K": 1e+21}, "seebeck_coefficient_at_that_power_factor_microvolt_per_K": {"300 K": 158, "600 K": 201, "900 K": 235}, "gap_of_these_bands_eV": 4.51}, "structure": {"cell": {"a": 8.49, "b": 8.859, "c": 5.127}, "sites": [["Sr", "4b", 0.25, 0.0043, 0], ["Al", "8c", 0.054, 0.1744, 0.4664], ["O", "4a", 0, 0, 0.3334], ["O", "4b", 0.25, 0.2033, 0.3744], ["O", "8c", 0.0449, 0.1774, 0.8085]], "relaxed_in": "r²SCAN", "starting_structure": "a calculated one from the Open Quantum Materials Database"}, "ground_state": {"method": "r²SCAN", "program": "dft", "energy_above_hull_meV_per_atom": 15, "magnetic_order": "none"}, "notes_on_the_results": {"notes": ["The bands have a gap of 4.51 eV, against a gap of 4.51 eV without spin–orbit coupling.", "Within 0.3 eV of their top, the valence bands have maxima at Γ (one valley), at a point near k = (0.5, 0, 0.5) (2 valleys, in one spin–orbit branch, 0.22 eV lower), at the zone-boundary point k = (0.5, 0, 0) (one valley, in one spin–orbit branch, 0.22 eV lower) and at the zone-boundary point k = (0.5, 0.5, 0.5) (2 valleys, 0.29 eV lower). Here k is in the reciprocal axes of the conventional cell. Valleys with a barrier of under 15 meV between them count as one. Where the coupling parts the spins, a valley that is named for a point may lie beside it. Where two bands cross, the interpolation can make the crossing look like a valley.", "The sums count the calculated bands' states within 1.2 eV of the band edges, with BoltzTraP2's limit on the Fermi function's argument (fd._FD_XMAX) set to 60. For the second set, our script finds the mean squared velocity at each energy in bins of 0.005 meV, on up to eight randomly shifted k-meshes.", "BoltzTraP2 interpolated the bands from 498 k-points that symmetry leaves distinct, and misses further points near the edges by about 1 meV. The crystal's lattice planes lie up to 8.5 Å apart, so each k-point near a band edge was put on a line of 12 across the zone, at right angles to those planes. As a check, the sums were repeated with lines of half as many, and with a Fourier series that is smoother from one line to the next, each time with other random shifts. That changes the given tables of Seebeck coefficients and conductivities by 4% or less, with a coefficient's size taken as at least 86 μV/K and at most 500.", "The highest power factor is sought among the dopings of 10¹⁷ to 10²¹ per cm³ that give the coefficient the carriers' own sign, and leave the Fermi level within 0.5 eV of the gap. At 600 and 900 K it is still rising at one of those limits.", "The remaining notes are on the crystal's structure and ground state.", "The crystal lies 15 meV per atom above another structure of this formula, a measured one (COD 2002284) in space group P2_1."]}, "run_times": {"this_property": ["r²SCAN+SOC single point with band energies, 3 runs (14 atoms, 48 k-points): from 12 s (bands at 29 k-points) to 28 s (bands at 116 k-points) on 16 vCPUs (AMD EPYC), summing to 54 s.", "r²SCAN+SOC single point with band energies, 2 runs (14 atoms, 48 k-points): 89 s (bands at 176 k-points) and 91 s (bands at 175 k-points) on 16 vCPUs (Intel Xeon).", "BoltzTraP2, band interpolation and Boltzmann transport, 3 runs (14 atoms, 22 bands): from 28 s (303 irreducible k-points) to 36 s (498 irreducible k-points) on 4 vCPUs (AMD EPYC), summing to 92 s.", "BoltzTraP2, band interpolation and search for valleys (14 atoms, 22 bands, 153 irreducible k-points): 3 s on 4 vCPUs (AMD EPYC).", "Together these used 69 vCPU-minutes."]}}